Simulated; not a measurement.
{"formula": "CrMnFeGe", "space_group": "I-4m2", "property": "relaxed structure and formation energy", "method": {"name": "r²SCAN", "program": "dft", "known_error": "On magnetic metals in our tests, it missed measured formation enthalpies by 0.08 eV per atom and volumes by 2% on average. Its competing phases and elements may have used any of our builds. Put on one zero, their energies agreed within 0.13 meV per atom in nine of ten, but about one magnetic run in fifty ended in another state."}, "notes": ["A learned potential took the relaxation's first steps, and DFT finished it. No distortion of lower symmetry was looked for, except any that an order of spins or orbitals brings, so the crystal may be unstable against one.", "The hull is built from a list of measured and predicted phases of these elements, in the same method. Most of those were relaxed by a learned potential and then loosely by DFT, which in a few left the potential's cell as it was.", "In our tests the cohesive energies of 22 transition metals missed by 0.4 eV per atom on average, and a compound carries its elements' errors in proportion.", "The states at the Fermi level are averaged over about 0.1 eV.", "Our list of phases has no other structure of this formula, so none was compared.", "r²SCAN puts the magnetic metals Cr, Fe and Co too low in energy beside many of their compounds, so one that has been made can seem unstable, most of all where that element is among its competing phases. In our tests, the formation energies of CoSb, Co₂P, Zr₂Co, HfCo₂, FeGe, FeSi and Cr₃Si lay about 0.1 to 0.2 eV per atom above measured ones, but those of Pt's alloys with Cr or Fe (CrPt₃, FePt, FePt₃ and Fe₃Pt) lay about as far below.", "r²SCAN can give a metal moments that are too large, or that the real one lacks, and can choose the wrong order."], "values": {"formation_energy_eV_per_atom": -0.034, "energy_above_hull_meV_per_atom": 84, "cohesive_energy_eV_per_atom": 3.85, "band_gap_eV": 0.0, "states_at_fermi_level_per_eV_per_atom": 0.58, "unenhanced_sommerfeld_coefficient_mJ_per_K2_per_mol_of_atoms": 1.37, "density_g_per_cm3": 7.25, "volume_Å3_per_atom": 13.48, "magnetic_order": "ferrimagnetic", "kind_of_order_is_decided_in_this_method": true, "net_moment_μB_per_formula_unit": 2.77, "dimensions_of_bonding": 3, "is_polar": false, "nearest_neighbours_Å": {"Cr–Fe": 2.67, "Cr–Mn": 2.67, "Mn–Ge": 2.67}, "neighbours": {"Cr": "4 Mn at 2.67 Å, 4 Fe at 2.67 Å and 4 Ge at 2.67 Å [cuboctahedron]", "Mn": "4 Cr at 2.67 Å, 4 Ge at 2.67 Å and 4 Fe at 2.67 Å [cuboctahedron]", "Fe": "4 Cr at 2.67 Å, 4 Ge at 2.67 Å and 4 Mn at 2.67 Å [cuboctahedron]", "Ge": "4 Mn at 2.67 Å, 4 Fe at 2.67 Å and 4 Cr at 2.67 Å [cuboctahedron]"}, "shortest_distances_of_other_pairs_Å": {"Cr–Cr": 3.78, "Mn–Mn": 3.78, "Fe–Fe": 3.78, "Ge–Ge": 3.78}, "lowest_mixture_of_other_formulas": [{"formula": "MnFeGe", "space_group": "Pnma", "share_of_atoms": 0.75, "formation_energy_eV_per_atom": -0.157, "structure_is_by_analogy": true}, {"formula": "Cr", "share_of_atoms": 0.25}], "energy_above_that_mixture_meV_per_atom": 84}, "structure": {"cell": {"a": 3.781, "c": 7.541}, "sites": [["Cr", "2a", 0, 0, 0], ["Mn", "2c", 0, 0.5, 0.25], ["Fe", "2d", 0, 0.5, 0.75], ["Ge", "2b", 0, 0, 0.5]], "relaxed_in": "r²SCAN", "before_relaxation": {"source": "a calculated one from the Open Quantum Materials Database", "space_group": "F-43m", "cell": {"a": 5.693}, "sites": [["Cr", "4a", 0, 0, 0], ["Mn", "4c", 0.25, 0.25, 0.25], ["Fe", "4d", 0.75, 0.75, 0.75], ["Ge", "4b", 0.5, 0.5, 0.5]]}}, "notes_on_the_results": {"notes": ["The crystal's relaxation began in space group F-43m with 4 atoms in the primitive cell, and didn't keep that symmetry.", "The formation energy is relative to antiferromagnetic bcc Cr, antiferromagnetic δ-Mn (lower in r²SCAN than its usual form), ferromagnetic bcc Fe and diamond Ge."]}, "run_times": {"relaxation_and_ground_state": ["The learned potential PET-OMat, first guess at the structure, which DFT may not use (4 atoms): 8 s on 4 vCPUs (AMD EPYC).", "r²SCAN single point, 32 runs (spin-polarised): from 6 s (4 atoms, 6×6×6 k-mesh) to 43 s (8 atoms, 512 k-points, light settings) on 4 vCPUs, summing to 10 min.", "r²SCAN single point, 2 runs (8 atoms, 880 k-points, spin-polarised): 10 to 21 s each on 16 vCPUs.", "r²SCAN relaxation, 5 runs (4 atoms, 9×9×9 k-mesh, spin-polarised): from 14 s (6 steps) to 41 s (8 steps) on 4 vCPUs, summing to 2.0 min.", "r²SCAN relaxation, 13 runs (spin-polarised): from 8 s (8 atoms, 392 k-points, 2 steps) to 40 s (8 atoms, 392 k-points, 16 steps) on 16 vCPUs, summing to 4.0 min.", "r²SCAN single point (8 atoms, 100 k-points, spin-polarised): 3.3 min on 4 vCPUs (AMD EPYC).", "r²SCAN relaxation, 10 runs (spin-polarised): from 18 s (4 atoms, 800 k-points, 2 steps) to 5.3 min (4 atoms, 9×9×9 k-mesh, 6 steps) on 4 vCPUs (Intel Xeon), summing to 17 min.", "r²SCAN single point, 13 runs (spin-polarised): from 7 s (4 atoms, 600 k-points, light settings) to 89 s (4 atoms, 3,888 k-points) on 4 vCPUs (Intel Xeon), summing to 6.5 min.", "r²SCAN relaxation, with its SCF unconverged (8 atoms, 384 k-points, spin-polarised): 6.7 min on 4 vCPUs (Intel Xeon).", "r²SCAN relaxation (8 atoms, 384 k-points, spin-polarised, 7 steps): 9.7 min on 16 vCPUs (Intel Xeon).", "r²SCAN single point with band energies (4 atoms, 3,888 k-points, bands at 301 k-points, spin-polarised): 64 s on 4 vCPUs (Intel Xeon).", "Together these used 7.0 vCPU-hours."]}}